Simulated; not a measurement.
{"material": "amorphous Zn₅₃Sn₄₇ oxide", "family": "amorphous oxide semiconductors", "design": {"base": "Sn", "second": "Zn", "second_percent": 53, "third": null, "third_percent": 0, "fourth": null, "fourth_percent": 0}, "nominal_atomic_percent": {"O": 59.51, "Sn": 19.03, "Zn": 21.46}, "method": "The learned potential PET-MAD-S 1.6 cooled 6 melts of about 100 atoms (starting temperature 3300 to 3800 K) at 74 to 84 K/ps, with its pressure corrected to DFT's, to 45% of their starting temperature, and then to 300 K in a few ps. r²SCAN+rVV10 then relaxed each glass's atoms and volume at 0 K. Springs kept the hot anions from pairing. So fast a quench leaves more disorder than a real glass has, and the composition may really crystallise or unmix. VASP then calculated the cells in r²SCAN+rVV10 at one k-point, without spin. A cell counts as relaxed if no force is over 0.15 eV/Å. A learned potential proposes how the ions follow a strain or a field, and directions in which it slides are pinned. That can leave one cell's modulus a fifth too high. The moduli are Voigt's averages, an upper bound. Neighbours are counted within 1.32 times the cation's usual distance to its three nearest anions, and their means are over the cations. The mean bond length averages each kind of bond's median. The formation energy is from the elements' crystals and molecules, whose runs had their own cutoff and k-meshes, with no correction. The electrons' responses are plain r²SCAN's. ε∞ is from our DFT code, by perturbation theory on a 3×3×3 mesh, with the cells as VASP had relaxed them. The ions' part of κ is VASP's, with Born charges from a finite field at one k-point. The spectrum is VASP's, of independent electrons on a 3×3×3 mesh, with the empty bands raised by HSE06's shift. Tauc's line is fitted where α is 30,000 to 200,000 per cm, and no gap is given where it ends well below the cells' lowest transitions. The index is at 633 nm, from our DFT code's ε∞, with that spectrum's dispersion.", "check_against_measurements": {"summary": "Against measurements on dense films and bulk glasses of oxides and oxynitrides, this method's mean error, and its root-mean-square error in a change, were: density 1% low and 5% (45 cases); Young's modulus 18% low and 21% (29 cases); index 1% high and 3% (34 cases); dielectric constant κ 3% low and 37% (76 cases); Tauc gap 13% low and 23% (31 cases, and 1 with no value). Over amorphous materials of all sorts, they were 1% high and 2% for 50 bond lengths, and 1% high and 13% for 53 coordination numbers. No formation energy or thermal conductivity was compared. Those cases had ε∞ from VASP's finite field at one k-point, so the index and κ with our DFT code's ε∞ haven't been compared with measurements.", "properties": {"density": {"bar": "met", "least_change_taken_as_resolved": "12%"}, "Young's modulus": {"bar": "missed, with an error in a change of 21% (23% among films), against a bar of 11% and 64% for predicting no change", "least_change_taken_as_resolved": "26%"}, "refractive index": {"bar": "missed, with an error in a change of 4.1% among films, against a bar of 3.5% and 19% for predicting no change", "least_change_taken_as_resolved": "7%"}, "dielectric constant κ": {"bar": "missed, with an error in a change of 37% (45% among films), against a bar of 15% and 90% for predicting no change", "least_change_taken_as_resolved": "57%"}, "mean bond length": {"bar": "missed, with an error in a change of 2.7% among films, against a bar of 2% and 22% for predicting no change", "least_change_taken_as_resolved": "4%"}, "mean coordination number": {"bar": "missed, with an error in a change of 13% (15% among films), against a bar of 10% and 69% for predicting no change", "least_change_taken_as_resolved": "17%"}}}, "density_g_per_cm3": {"mean": 6.235, "standard_error": 0.031, "cells": 6}, "youngs_modulus_gpa": {"mean": 117.708, "standard_error": 2.121, "cells": 6}, "refractive_index": {"mean": 2.13, "standard_error": 0.005, "cells": 4}, "static_dielectric_constant": {"mean": 14.364, "standard_error": 0.195, "cells": 4}, "mean_coordination": {"mean": 5.156, "standard_error": 0.033, "cells": 6}, "mean_bond_length_angstrom": {"mean": 2.04, "standard_error": 0.001, "cells": 6}, "formation_energy_ev_per_atom": {"mean": -1.679, "standard_error": 0.007, "cells": 6}, "reuss_lower_bound_on_youngs_modulus_gpa": 112.273, "neighbours": {"O": {"Sn": {"number": 1.871, "median_distance_angstrom": 2.067}, "Zn": {"number": 1.639, "median_distance_angstrom": 2.01}}, "Sn": {"O": {"number": 5.86, "median_distance_angstrom": 2.067}}, "Zn": {"O": {"number": 4.535, "median_distance_angstrom": 2.01}}}, "notes_on_the_results": {"remarks": ["HSE06's highest filled and lowest empty levels at Γ, which may be a defect's, lie 2.34, 1.92, 2.26, 2.35 eV apart in the cells. It puts the six levels on each side of the gap 1.20 eV further apart, on average, than r²SCAN does.", "No Tauc gap is given, since the fitted line ends below the cells' lowest transitions.", "The cells' own indices are 2.137, 2.141, 2.122, 2.119, and those cells' mean density is 6.246 g/cm³."]}, "run_times": ["r²SCAN response to a field in our DFT code, 4 runs (99 to 101 atoms): 26 to 36 s each on one H100."]}